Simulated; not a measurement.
{"formula": "FePO4", "space_group": "Pnma", "property": "electric field gradients and quadrupole couplings", "method": {"name": "r²SCAN+U (U = 2.5 eV on Fe)", "program": "dft", "known_error": "In our tests on 74 crystals, none a known magnet or with a U, 83 quadrupole couplings lay typically 10% from the measured ones, but small ones can be far off, and in four salts with nearly degenerate d orbitals Fe's Mössbauer splittings were mostly 1.6 to 3 times too large."}, "notes": ["The gradients are for atoms at rest. Vzz is the tensor's principal value of largest size. A coupling is the size of eQVzz/h, for the isotope's tabulated quadrupole moment Q (Stone, IAEA, INDC(NDS)-0833, 2021). A site's number counts its element's sites in the structure's order.", "The gradients are those of the magnetic state, whose order, uneven filling of the orbitals or slight distortion can give a site a gradient or an asymmetry that the structure's symmetry forbids. Where it makes a site's atoms differ, the largest is given. An NQR line leaves out the hyperfine field of that order, which would split it.", "The remaining notes are on the crystal's structure and ground state.", "In our tests on oxides, the gap in r²SCAN with a U missed measured ones by 0.5 eV on average, and was about as often too wide as too narrow.", "r²SCAN+U can choose the wrong magnetic order, or give one to a crystal that really has none."], "caution": "Some of these results are doubtful; see the notes after them.", "values": {"sites": {"Fe": {"Vzz_1e21_V_per_m2": -7.18, "asymmetry": 0.74}, "P": {"Vzz_1e21_V_per_m2": 2.12, "asymmetry": 0.85}, "O1": {"Vzz_1e21_V_per_m2": 9.67, "asymmetry": 0.12, "Vzz_axis": "along a (towards a neighbouring P)", "isotope": "17O", "quadrupole_coupling_size_MHz": 5.98, "highest_NQR_line_MHz": 1.79}, "O2": {"Vzz_1e21_V_per_m2": 9.34, "asymmetry": 0.24, "Vzz_axis": "towards a neighbouring P", "isotope": "17O", "quadrupole_coupling_size_MHz": 5.78, "highest_NQR_line_MHz": 1.71}, "O3": {"Vzz_1e21_V_per_m2": -8.06, "asymmetry": 0.86, "Vzz_axis": "at 84° to its shortest bond (to P)", "isotope": "17O", "quadrupole_coupling_size_MHz": 4.99, "highest_NQR_line_MHz": 1.35}}}, "structure": {"cell": {"a": 9.853, "b": 5.814, "c": 4.807}, "sites": [["Fe", "4c", 0.2258, 0.25, 0.0437], ["P", "4c", 0.4055, 0.25, 0.5964], ["O", "4c", 0.0561, 0.25, 0.8407], ["O", "4c", 0.3811, 0.25, 0.2858], ["O", "8d", 0.1692, 0.5452, 0.2436]], "relaxed_in": "r²SCAN+U (U = 2.5 eV on Fe)", "starting_structure": "a measured one from the Crystallography Open Database"}, "ground_state": {"method": "r²SCAN+U", "program": "dft", "energy_above_hull_meV_per_atom": 0, "magnetic_order": "antiferromagnetic"}, "notes_on_the_results": {"notes": ["By Löwdin's projections, O1's p orbital along the axis of Vzz holds 1.57 electrons, and the two across it 1.78 each on average; O2's p orbital along the axis of Vzz holds 1.58 electrons, and the two across it 1.78 each on average; O3's p orbital along the axis of Vzz holds 1.83 electrons, and the two across it 1.66 each on average. These counts move charge from anions to cations, so they compare only between sites with like neighbours, and to about 0.03 electron. In our tests such counts followed large changes of a gradient, but not always those of about 10%.", "Where the asymmetry is near 1, Vzz's sign and axis say little."]}, "run_times": {"this_property": ["r²SCAN+U single point with electric field gradients (24 atoms, 144 k-points, spin-polarised): 42 s on 16 vCPUs (Intel Xeon).", "r²SCAN+U single point (24 atoms, 144 k-points, spin-polarised): 54 s on 16 vCPUs (Intel Xeon).", "Together these used 26 vCPU-minutes."]}}